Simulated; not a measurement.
{"formula": "YHCl2", "space_group": "P6_3/mmc", "property": "refractive index and optical absorption", "method": {"name": "r²SCAN+rVV10 by independent particles, moved to HSE06's gap, without excitons, local fields, phonons or spin–orbit coupling", "program": "dft", "known_error": "In our tests on 54 crystals with direct gaps over 1.2 eV, it missed the refractive index measured below the gap by 3% on average, while Abbe numbers were about a quarter too high, and absorption near the edge was often only half the measured."}, "notes": ["Local fields would lower the index and the absorption most for light polarised perpendicular to its layers. In our tests on four layered semiconductors, that index less the one within the layers was 0.2 to 0.6 too high, so a large birefringence may be half the real one, and a small one many times too small or of the wrong sign.", "The onsets rest on HSE06's gap, which is too narrow in such halides, and leave out excitons, which lower a real edge and so take back part of that error. In our tests on five, that gap lay from 1.5 eV under the measured edge of absorption to 0.3 above it.", "The remaining notes are on the crystal's structure and ground state.", "The gap of a halide in r²SCAN+rVV10 is typically 25 to 35% too narrow, by our tests."], "structure": {"cell": {"a": 3.728, "c": 12.954}, "sites": [["Y", "2b", 0, 0, 0.25], ["H", "2c", "1/3", "2/3", 0.25], ["Cl", "4f", "1/3", "2/3", 0.6148]], "relaxed_in": "r²SCAN+rVV10", "starting_structure": "a calculated one from the Open Quantum Materials Database"}, "values": {"refractive_index_at_long_wavelengths": 1.95, "electronic_permittivity": 3.79, "refractive_index_at_589_nm": 1.99, "refractive_index_at_589_nm_by_polarisation": {"across c": 2.03, "along c": 1.9}, "birefringence_at_long_wavelengths": 0.114, "birefringence_at_589_nm": 0.129, "abbe_number": 32, "onset_of_direct_absorption_at_1_per_μm_eV": 5.37, "onset_above_band_gap_eV": 0.0, "onset_of_direct_absorption_at_10_per_μm_eV": 5.48, "direct_absorption_at_589_nm_per_μm": 0, "efficiency_of_an_ideal_solar_cell_0.5_μm_thick_by_direct_absorption_percent": 0.0}, "ground_state": {"method": "r²SCAN+rVV10", "program": "dft", "energy_above_hull_meV_per_atom": 0, "magnetic_order": "none"}, "notes_on_the_results": {"notes": ["Every transition is moved up by 0.69 eV, which makes the least direct gap 5.37 eV, as in HSE06. That is also its band gap, to within 0.02 eV.", "The transition across r²SCAN+rVV10's least direct gap, at Γ, is allowed: its Kane energy 2|p|²/m is 6.86 eV, as a mean over polarisations (10 across c and 0.00 along c). That is summed over the 3 transitions within about 0.03 eV of the lowest.", "Some polarisation reaches 1 per μm at 5.37 eV, and at 5.62 eV all of them do, a spread of 0.25 eV. By axis, it is first reached at 5.37 eV across c and 5.62 eV along c.", "Up to 12 eV, the mean ε₂, smoothed by 0.1 eV, has peaks of 3.2 at 5.8 eV, 5.6 at 7.0 eV and 6.9 at 8.9 eV."]}, "run_times": {"this_property": ["HSE06 single point with band energies (8 atoms, 50 k-points, bands at 1 k-point): 9 s on 16 vCPUs (AMD EPYC).", "r²SCAN+rVV10 single point with independent-particle optics (8 atoms, 192 k-points, 67 bands, k·p interpolation between the k-points): 18 s on 4 vCPUs (AMD EPYC).", "r²SCAN+rVV10 single point with independent-particle optics (8 atoms, 192 k-points, 1 k-point for the optics, 29 empty bands): 8 s on 4 vCPUs (AMD EPYC).", "Together these used 4.1 vCPU-minutes."]}}